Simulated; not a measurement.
{"material": "amorphous Si₇₃Al₂₇ oxynitride with 63% N", "nominal_atomic_percent": {"Al": 11.17, "N": 36.95, "O": 21.7, "Si": 30.19}, "how_its_cells_were_made": "The learned potential PET-MAD-S 1.6 cooled 6 melts of about 100 atoms (starting temperature 3900 to 4200 K) at 86 to 93 K/ps, with its pressure corrected to DFT's, to 45% of their starting temperature, and then to 300 K in a few ps. VASP, in r²SCAN+rVV10 without spin, then relaxed each glass's atoms and volume at 0 K. Springs kept the hot anions from pairing. So fast a quench leaves more disorder than a real glass has, and the composition may really crystallise or unmix.", "cell": "Number 3 of 6. One cell's values scatter about the glass's.", "atoms_in_the_cell": {"Al": 11, "N": 37, "O": 21, "Si": 30}, "structure": {"method": "A learned potential's quench, last relaxed in r²SCAN+rVV10 by our DFT code.", "cubic_cell_side_angstrom": 10.359, "positions_angstrom": {"Al": [[9.55, 0.27, 2.07], [2.56, 0.28, 2.02], [7.43, 9.0, 10.26], [3.58, 2.91, 3.62], [3.44, 8.0, 3.54], [1.7, 4.69, 9.24], [6.66, 1.26, 3.26], [0.33, 8.29, 2.81], [1.66, 1.49, 5.56], [8.67, 5.59, 9.01], [3.8, 2.19, 10.05]], "N": [[0.12, 6.69, 1.97], [6.33, 3.53, 2.05], [6.69, 6.19, 6.27], [7.6, 0.83, 8.65], [10.15, 5.89, 4.56], [8.84, 4.36, 2.49], [5.54, 2.69, 9.72], [3.86, 0.77, 0.81], [8.41, 1.69, 2.99], [1.17, 0.43, 9.79], [7.61, 8.92, 6.75], [0.0, 1.98, 1.47], [5.18, 1.45, 7.08], [2.06, 3.19, 0.12], [6.99, 8.08, 4.18], [6.25, 5.45, 3.57], [7.4, 3.24, 7.75], [3.45, 9.75, 8.08], [5.17, 6.04, 0.88], [7.85, 3.5, 4.96], [3.07, 3.07, 5.53], [5.56, 9.23, 10.19], [2.36, 1.77, 3.0], [2.26, 5.7, 0.42], [0.04, 5.5, 9.55], [7.45, 7.67, 1.27], [5.23, 9.64, 5.47], [8.98, 1.27, 6.58], [0.16, 1.94, 4.48], [5.05, 1.82, 4.18], [3.73, 4.28, 2.41], [1.08, 4.16, 2.68], [7.52, 7.28, 9.07], [3.95, 9.67, 2.89], [7.38, 4.97, 10.18], [3.06, 0.32, 5.45], [6.54, 10.11, 2.16]], "O": [[3.5, 7.63, 9.68], [0.93, 9.84, 2.18], [2.47, 5.71, 5.33], [8.77, 5.19, 7.2], [0.7, 4.13, 6.46], [9.05, 9.12, 2.95], [0.68, 8.12, 10.16], [5.3, 7.98, 7.79], [0.53, 6.81, 6.65], [1.62, 7.98, 4.17], [2.99, 1.95, 8.53], [10.02, 2.56, 9.02], [4.49, 7.1, 4.53], [5.5, 3.95, 6.09], [9.09, 9.88, 0.4], [8.06, 2.51, 0.42], [3.09, 7.46, 1.97], [2.74, 4.74, 7.86], [9.65, 9.43, 8.3], [7.49, 0.46, 4.75], [1.2, 0.85, 7.11]], "Si": [[6.04, 6.71, 4.71], [8.46, 10.21, 7.47], [0.87, 2.47, 3.03], [8.72, 2.16, 8.04], [7.1, 4.35, 6.4], [10.05, 5.41, 6.24], [6.88, 9.39, 5.29], [7.43, 8.62, 2.63], [7.4, 4.2, 3.41], [10.19, 5.31, 2.93], [6.27, 1.99, 8.32], [4.29, 0.18, 4.32], [0.65, 6.57, 0.35], [8.81, 1.86, 4.89], [3.62, 6.75, 0.65], [5.27, 4.92, 2.23], [0.01, 9.53, 9.75], [5.04, 10.03, 1.28], [2.18, 0.58, 8.34], [2.3, 4.31, 1.49], [4.23, 10.35, 6.68], [6.83, 7.49, 7.48], [1.22, 6.73, 5.16], [4.74, 2.56, 5.86], [6.78, 6.49, 0.24], [6.73, 3.47, 0.32], [0.73, 2.06, 10.22], [2.35, 4.42, 6.34], [8.86, 2.8, 1.78], [4.47, 8.71, 8.98]]}}, "density": {"method": "The volume that VASP's r²SCAN+rVV10 gave after the learned potential's quench.", "known_error": "It was 4% from the measured density (root mean square) in 45 oxide glasses and dense films.", "g_per_cm3": 2.98}, "thermal_conductivity": {"method": "Calculated by the harmonic theory of Allen and Feldman, in r²SCAN+rVV10 without spin, by our plane-wave PAW DFT code. That relaxed the cell's atoms again at its volume, to 0.003 eV/Å, and found its force constants by perturbation theory, at 500 eV and Γ. They were interpolated to 4×4×4 wavevectors, with the long-ranged forces of the Born charges. A mode's diffusivity sums its couplings to the others by the heat flux, and we gave that sum's delta function a Gaussian's standard deviation of 1.7 meV, which is four spacings of the lower half of the modes. The modes have Bose–Einstein statistics, and the structure is frozen at every temperature. Anharmonicity, the long free paths of sound waves, any electrons' heat and a film's interfaces are left out.", "known_error": "It usually reads low, and it failed its check on films. For about 55 bulk oxide glasses at room temperature, it gave a median 0.8 of the measured value, and 0.65 to 1.1 for eight in ten. About a quarter of those were measured as diffusivities, which we multiplied by our own heat capacities. For 19 oxide and nitride films the median was 0.8 too, but that range was 0.5 to 1.6, and it predicted the changes between one laboratory's films no better than assuming none. In–Zn and In–Ga–Zn oxides read 0.45 to 0.75, and no oxide of Hf or Zr could be checked. Other temperatures are nearly unchecked, and the cold values can be much lower still, as Si₃N₄'s was at 100 K.", "cautions": ["Some of these results are doubtful; see the notes after them."], "at_300_k_w_per_m_k": 1.28, "along_x_y_and_z_at_300_k_w_per_m_k": [1.37, 1.13, 1.34], "by_temperature_w_per_m_k": {"100 K": 0.465, "150 K": 0.757, "200 K": 0.982, "250 K": 1.15, "300 K": 1.28, "400 K": 1.45, "500 K": 1.55, "600 K": 1.62}, "notes_on_the_results": {"cautions": ["In this cell, halving or doubling the Gaussian changes the value at 100 K by 10%."]}}, "dielectric_response": {"method": "Perturbation theory in r²SCAN+rVV10 by our DFT code, on a shifted 2×2×2 mesh, with the ions' part from the harmonic modes at Γ. One soft mode can dominate that part in a cell.", "known_error": "These weren't themselves checked against measurements. In 356 oxide cells both constants were a median 2% above those of a method in VASP, whose static constant erred by about 25% against measured oxides. That one was 1.6 to 1.8 times too high for five of nine films with much La or Zr, and only 0.4 to 0.6 of the four highest measured constants, those of Nb₂O₅, SrTa₂O₆, LaLuO₃ and a bismuth borate.", "electronic_dielectric_constant": 3.56, "static_dielectric_constant": 7.99, "mean_born_charges_e": {"Al": 2.83, "N": -2.33, "O": -1.93, "Si": 3.19}}, "run_times": ["r²SCAN+rVV10 relaxation, perturbation theory with a field and Allen–Feldman sums in our DFT code (99 atoms): 359 s on 16 vCPUs (AMD EPYC)."]}